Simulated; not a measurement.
{"formula": "HfFeCoB2", "space_group": "I-4m2", "property": "optical response and colour of a metal", "method": {"name": "r²SCAN", "program": "dft", "known_error": "In our tests on 21 metals, its reflectance near 633 nm missed the measured one by 4 percentage points in the median, but by 19 to 28 in copper, TiN and AuAl₂, and in an earlier test by 38 in VN."}, "notes": ["The spectrum is that of independent particles, without local fields or spin–orbit coupling. The free electrons' damping isn't calculated, but taken as 0.1 eV. The transitions between bands are smeared by 0.1 eV, and their lifetimes, which would smooth peaks and dips, are left out.", "A reflectance is a flat surface's at normal incidence, and the colour is that of its mirror reflection in daylight. They and ε are means over polarisations. The film is free-standing and has that mean ε, and the sunlight is AM1.5G. The sphere is far smaller than the wavelength, and a value for a range is a mean over photon energy.", "These are the figures of the magnetic order that is given, and can change much with that order. The plasma energy and colour can be far off if the moments are false.", "The lowest plasmon is taken as the first energy at which ε₁ rises through zero with an ε₂ under 2, or under 5 if that zero is sharp. The strongest peak of energy loss can lie far higher. Over 8 eV ε₁ often grazes zero, so the plasmon can be many eV wide, and another zero could have counted. Its energy hasn't been tested against measurement.", "The remaining notes are on the crystal's structure and ground state.", "r²SCAN puts the magnetic metals Cr, Fe and Co too low in energy beside many of their compounds, so one that has been made can seem unstable, most of all where that element is among its competing phases.", "r²SCAN can give a metal moments that are too large, or that the real one lacks, and can choose the wrong order."], "caution": "The crystal's structure or ground state is in some doubt; see the notes after the results.", "structure": {"cell": {"a": 3.378, "c": 9.034}, "sites": [["Hf", "2a", 0, 0, 0], ["Fe", "2c", 0, 0.5, 0.25], ["Co", "2d", 0, 0.5, 0.75], ["B", "4e", 0, 0, 0.4007]], "relaxed_in": "r²SCAN", "starting_structure": "a calculated one from the Alexandria database"}, "values": {"unscreened_plasma_energy_of_free_electrons_eV": 4.68, "least_unscreened_plasma_energy_over_polarisations_eV": 4.04, "polarisation_of_plasmon_and_onset": "along c", "lowest_plasmon_eV": 20.8, "interband_onset_eV": null, "reflectance_percent": {"450 nm": 52, "550 nm": 53, "633 nm": 56, "650 nm": 56}, "permittivity_at_633_nm": {"ε1": -0.61, "ε2": 20}, "interband_ε2": {"0.5 eV": 42, "0.75 eV": 49, "1 eV": 41, "1.25 eV": 31, "1.5 eV": 25, "2 eV": 20, "3 eV": 14, "5 eV": 7.7}, "plasmonic_quality_−ε1/ε2_at_633_nm": 0.03, "colour_CIELAB": {"L*": 78, "a*": 0, "b*": 2, "C*": 2}, "sunlight_absorbed_by_an_opaque_piece_percent": 40, "daylight_through_a_10_nm_film_percent": 23, "width_of_hyperbolic_range_eV": 0.0, "absorption_of_a_small_sphere_in_water_um2_per_um3": {"400 to 700 nm": 15, "700 to 1350 nm": 4.7}, "mean_interband_ε2_from_800_to_2500_nm": 38}, "ground_state": {"method": "r²SCAN", "program": "dft", "energy_above_hull_meV_per_atom": 177, "magnetic_order": "ferromagnetic", "kind_of_order_is_decided_in_this_method": false}, "notes_on_the_results": {"notes": ["The free electrons' plasma energy is 4.68 eV (4.0 across c and 5.8 along c). The plasmon is given for light polarised along c, where the crystal conducts best. That polarisation's ε₁ first rises through zero at 3.96 eV, but with an ε₂ of 10 that is too damped to count as a plasmon. The lowest zero that is sharp, or has little loss, is the plasmon at 20.80 eV.", "Up to 8 eV, the mean ε₂ of the transitions between bands has a local peak of 50 at 0.8 eV. For light polarised along c, the ε₂ of the transitions between bands is already over 1 at 0.3 eV, the lowest energy that is looked at, so no onset is given. A clear window, in which it stays under 1 just above the plasmon, is looked for only where the plasmon lies under 5 eV.", "At 633 nm, by axis, ε is 1.9 + 23i across c and −5.6 + 16i along c. Depending on the polarisation, it reflects 54% across c and 58% along c, a contrast of 4 points.", "The absorption of a small sphere of it in water has no strong, clear peak between 0.5 and 5 eV, but rises to 56 μm² per μm³ by 5 eV. The sphere's plasmon needs ε₁ near −3.5 and a small ε₂.", "From 1.49 eV to 2.40 eV, ε₁ is negative for one polarisation and positive for another, and that is the widest of several such stretches. But to count as hyperbolic it has to be larger in size than ε₂ in both, and no such range is 0.05 eV wide. Within that stretch it comes nearest at 1.72 eV, where ε is 2.7 + 24i across c and −11 + 19i along c.", "The remaining notes are on the crystal's structure and ground state.", "The magnetic order is undecided, since the lowest states are too close to rank with confidence."]}, "run_times": {"this_property": ["r²SCAN single point with independent-particle optics (5 atoms, 1,728 k-points, 69 bands, k·p interpolation between the k-points, spin-polarised): 2.1 min on 4 vCPUs (AMD EPYC)."]}}